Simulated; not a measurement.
{"formula": "Y2IrAuGa4", "space_group": "Amm2", "property": "Bader charges", "method": {"name": "r²SCAN, with Bader's analysis of the density", "program": "our DFT code", "known_error": "In our tests on over 100 crystals, our DFT code's and VASP's mean charges of an element differed by 0.01 e in the median, and by about 0.3 e at most, in perchlorates, where our DFT code's match a calculation with all the electrons."}, "notes": ["A Bader charge is not an oxidation state: in a salt it's usually smaller, and in an alloy it also counts how the atoms share the space.", "Our own script averages the atoms' charges, and gives any maximum of the density on a bond between two like atoms of a non-metal or metalloid to those atoms.", "Electrons between the atoms, as in an electride, count as an atom's unless the density has a maximum there.", "The values leave out spin–orbit coupling."], "structure": {"cell": {"a": 6.683, "b": 4.364, "c": 10.183}, "sites": [["Y", "2a", 0, 0, 0], ["Y", "2b", 0.5, 0, 0.1703], ["Ir", "2a", 0, 0, 0.2875], ["Au", "2b", 0.5, 0, 0.8799], ["Ga", "4c", 0.1914, 0, 0.7135], ["Ga", "4c", 0.298, 0, 0.4532]], "relaxed_in": "r²SCAN", "starting_structure": "a calculated one from the Open Quantum Materials Database"}, "values": {"mean_charges_e": {"Y": 1.71, "Ir": -1.69, "Au": -1.48, "Ga": -0.06}, "mean_basin_volumes_Å3": {"Y": 15.2, "Ir": 25.0, "Au": 24.6, "Ga": 17.1}}, "ground_state": {"method": "r²SCAN", "program": "our DFT code", "energy_above_hull_meV_per_atom": 35, "magnetic_order": "none"}, "run_times": {"this_property": ["Our DFT code, r²SCAN single point with Bader charges (8 atoms, 600 k-points): 40 s on 4 vCPUs (AMD EPYC)."]}}